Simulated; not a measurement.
{"formula": "RaZn(CO3)F2", "space_group": "P6_3/m", "property": "spin–orbit splittings at the band edges", "method": {"name": "r²SCAN with spin–orbit coupling", "program": "dft", "known_error": "In our tests on 11 semiconductors with no atom heavier than tellurium, r²SCAN's split-off energies were typically 5% under the measured ones (in Carrier and Wei, arXiv:cond-mat/0403409), while its gaps are usually too narrow, and its spin splittings have had only one test against measurement (Sakano et al., arXiv:1205.3005)."}, "notes": ["The bands, and so the gap, were made self-consistent with spin–orbit coupling, with no atom moved.", "The crystal has an inversion, which with time reversal keeps every level twofold, so no band's spins are split.", "The remaining notes are on the crystal's structure and ground state.", "Nearly all the compounds of Ra from which the hull is built are copies of like elements' compounds, so a missing competing phase is likelier than usual.", "The gap in r²SCAN is typically 20 to 30% too narrow, by our tests."], "structure": {"cell": {"a": 4.907, "c": 10.123}, "sites": [["Ra", "2b", 0, 0, 0], ["Zn", "2c", "1/3", "2/3", 0.25], ["C", "2d", "2/3", "1/3", 0.25], ["O", "6h", 0.3829, 0.1015, 0.25], ["F", "4f", "1/3", "2/3", 0.0513]], "relaxed_in": "r²SCAN", "starting_structure": "a guess, made by putting other elements into another crystal's structure, with its cell estimated from like compounds, by learned potentials and a fit to DFT's volumes"}, "values": {"r²SCAN_gap_without_the_coupling_eV": 5.48, "r²SCAN_gap_with_the_coupling_eV": 5.48, "valence_top_at": "Γ", "conduction_bottom_at": "Γ", "valence_spin_splitting_meV": 0, "valence_spin_splitting_coefficient_α_eV_Å": 0, "conduction_spin_splitting_meV": 0, "conduction_spin_splitting_coefficient_α_eV_Å": 0}, "ground_state": {"method": "r²SCAN", "program": "dft", "energy_above_hull_meV_per_atom": 0, "magnetic_order": "none"}, "notes_on_the_results": {"notes": ["Without the coupling, neither edge is a threefold level that lies clear of the other bands, so no split-off energy is given."]}, "run_times": {"this_property": ["r²SCAN+SOC single point with band energies (16 atoms, 75 k-points, with a search for the band edges over many further k-points): 59 s on 16 vCPUs (AMD EPYC)."]}}